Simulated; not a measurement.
{"formula": "C16H12CoN8", "space_group": "P-1", "property": "electronic permittivity and Born charges", "method": {"name": "HSE06 perturbation theory, with the ions held, on the structure from r²SCAN+rVV10, in its magnetic order", "program": "dft", "known_error": "In our tests of HSE06 on 15 magnetic insulators, beside four in which it gave no value or didn't finish, the electronic permittivity was typically 6% from the measured one, and no crystal's mean error was much over 10%, except in two compounds of Eu, whose values were 20 and 51% too high, but no tested crystal was molecular or hydrogen-bonded or was made of layers or chains."}, "notes": ["The indices and the reflectance, at normal incidence, hold well below the gap and above the vibrations, and the polarisability is by Clausius and Mossotti's relation. A single permittivity is a mean over directions, and the single index and the reflectance follow from the mean electronic permittivity. The principal indices are listed lowest first, and the birefringence is their spread.", "Tensors have x along a and y in the plane of a and b, and a Born tensor is that of the atom at its site's listed position, with a row for each direction of the field. An element's sites are numbered in the structure's order.", "The structure's stability wasn't tested in HSE06.", "The remaining notes are on the crystal's structure and ground state.", "Without a U, the gap in r²SCAN+rVV10 of a compound with moments on an open d shell can be several times too narrow.", "r²SCAN+rVV10 can choose the wrong magnetic order, or give one to a crystal that really has none."], "caution": "Some of these results are doubtful; see the notes after them.", "structure": {"cell": {"a": 6.969, "b": 7.297, "c": 9.176, "alpha": 76.49, "beta": 69.9, "gamma": 62.5}, "sites": [["Co", "1a", 0, 0, 0], ["C", "2i", 0.0099, 0.4232, 0.4545], ["C", "2i", 0.0577, 0.1118, 0.2922], ["C", "2i", 0.1448, 0.7842, 0.6004], ["C", "2i", 0.1681, 0.6312, 0.522], ["C", "2i", 0.2083, 0.3231, 0.3407], ["C", "2i", 0.2321, 0.1719, 0.26], ["C", "2i", 0.283, 0.2707, 0.8738], ["C", "2i", 0.3217, 0.5516, 0.8991], ["N", "2i", 0.0846, 0.9493, 0.2175], ["N", "2i", 0.1943, 0.1622, 0.8906], ["N", "2i", 0.2647, 0.7139, 0.9392], ["N", "2i", 0.4034, 0.3731, 0.8464], ["H", "2i", 0.0115, 0.1257, 0.7137], ["H", "2i", 0.2477, 0.8416, 0.1907], ["H", "2i", 0.2832, 0.8279, 0.5751], ["H", "2i", 0.3277, 0.5581, 0.4378], ["H", "2i", 0.3508, 0.3603, 0.3137], ["H", "2i", 0.3901, 0.0972, 0.1747]], "relaxed_in": "r²SCAN+rVV10", "starting_structure": "a measured one from the Crystallography Open Database"}, "values": {"electronic_permittivity": 3.03, "refractive_index": 1.74, "principal_refractive_indices": [1.487, 1.649, 2.039], "birefringence": 0.551, "reflectance_below_the_gap": 0.073, "electronic_polarisability_Å3_per_formula_unit": 37.3, "electronic_permittivity_tensor": [[3.01, 0.71, 0.11], [0.71, 3.42, 0.6], [0.11, 0.6, 2.66]], "born_charges_e": [{"site": "Co", "mean": 2.36, "tensor": [[2.26, 0.5, 0.45], [0.56, 2.56, 0.66], [0.38, 0.11, 2.27]]}, {"site": "C1", "mean": 0.04, "tensor": [[-0.05, 0.18, 0.19], [0.15, 0.16, 0.2], [0.17, 0.14, 0.01]]}, {"site": "C2", "mean": 0.68, "tensor": [[0.34, 0.74, 0.33], [0.56, 1.26, 0.57], [0.42, 0.87, 0.43]]}, {"site": "C3", "mean": -0.23, "tensor": [[0.09, -0.16, -0.25], [0.2, -0.47, -0.24], [0.07, -0.19, -0.31]]}, {"site": "C4", "mean": -0.02, "tensor": [[0.03, 0.04, -0.05], [0, -0.04, 0.07], [-0.08, 0.08, -0.07]]}, {"site": "C5", "mean": -0.02, "tensor": [[0.07, 0.02, -0.11], [0.1, -0.05, 0.02], [-0.03, 0.11, -0.06]]}, {"site": "C6", "mean": -0.23, "tensor": [[-0.26, -0.11, 0.01], [-0.37, -0.37, 0.18], [-0.36, -0.09, -0.07]]}, {"site": "C7", "mean": 1.34, "tensor": [[2.17, 1.33, -0.27], [1.75, 1.46, -0.33], [-0.23, -0.24, 0.39]]}, {"site": "C8", "mean": 1.37, "tensor": [[0.59, 0.88, 0.43], [0.74, 2.94, 0.87], [0.28, 0.48, 0.58]]}, {"site": "N1", "mean": -1.22, "tensor": [[-0.99, -0.41, -0.74], [-0.61, -1.24, -0.95], [-0.71, -0.48, -1.43]]}, {"site": "N2", "mean": -1.14, "tensor": [[-1.46, -0.76, 0.08], [-0.88, -1.3, 0.05], [0.08, 0.09, -0.66]]}, {"site": "N3", "mean": -1.17, "tensor": [[-0.86, -0.43, -0.24], [-0.35, -1.96, -0.51], [-0.11, -0.29, -0.69]]}, {"site": "N4", "mean": -1.71, "tensor": [[-1.77, -1.2, 0.08], [-1.3, -2.79, -0.38], [0.16, -0.27, -0.58]]}, {"site": "H1", "mean": 0.31, "tensor": [[0.39, 0.02, 0.2], [0.18, 0.19, 0.04], [0.19, -0.16, 0.36]]}, {"site": "H2", "mean": 0.44, "tensor": [[0.38, -0.23, -0.02], [-0.27, 0.44, 0.29], [-0.11, 0.07, 0.49]]}, {"site": "H3", "mean": 0.07, "tensor": [[-0.05, -0.11, 0.06], [-0.11, 0.11, -0.06], [0.02, -0.04, 0.14]]}, {"site": "H4", "mean": 0.1, "tensor": [[0.13, 0.04, 0.04], [0.03, 0.09, -0.08], [0.04, -0.08, 0.09]]}, {"site": "H5", "mean": 0.09, "tensor": [[-0.02, -0.06, 0], [-0.07, 0.12, 0], [0, 0.01, 0.17]]}, {"site": "H6", "mean": 0.12, "tensor": [[0.13, -0.03, 0.02], [-0.04, 0.16, -0.09], [0.03, -0.08, 0.07]]}]}, "ground_state": {"method": "r²SCAN+rVV10", "program": "dft", "energy_above_hull_meV_per_atom": 222, "magnetic_order": "antiferromagnetic"}, "notes_on_the_results": {"notes": ["Light that passes straight through the layers has indices of 1.516 and 2.039, which differ by 0.523.", "Where the gap without exact exchange is narrow or closed, as it is here, HSE06's electronic permittivity can be far off.", "The remaining notes are on the crystal's structure and ground state.", "Its volume ends 6% smaller than in the measured structure from which it began. The calculation leaves out thermal and zero-point expansion."]}, "run_times": {"this_property": ["HSE06 single point (74 atoms, 12 k-points, spin-polarised): 73 s on 16 vCPUs (AMD EPYC).", "HSE06 DFPT permittivity and Born charges with their ground state (74 atoms, 12 k-points, further k-points of its own for the field's response, spin-polarised): 18 min on 32 vCPUs (Intel Xeon).", "Together these used 9.9 vCPU-hours."]}}